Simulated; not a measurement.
{"material": "amorphous B₅₃Si₄₇ at 2.179 g/cm³", "family": "covalent amorphous films", "design": {"base": "Si", "second": "B", "second_percent": 53, "third": null, "third_percent": 0, "fourth": null, "fourth_percent": 0, "packing": 92}, "nominal_atomic_percent": {"B": 53.0, "Si": 47.0}, "method": "One cell of this glass, which learned potentials quenched from the melt and DFT then relaxed. One cell's values scatter about the glass's. Springs hindered gas molecules from forming while it was hot, and where there is Si they also hinder any O from bonding to C or H. The density is an input. So fast a quench leaves far more dangling bonds than a real film has, and the composition may really crystallise or unmix. VASP then calculated the cells in r²SCAN+rVV10 at one k-point, without spin. A cell counts as relaxed if no force is over 0.15 eV/Å. A learned potential proposes how the ions follow a strain or a field, and directions in which it slides are pinned. That can leave one cell's modulus a fifth too high. The moduli are Voigt's averages, an upper bound. Neighbours are counted within 0.4 Å of the sum of their covalent radii but not across four-membered rings, and their means are over the atoms other than hydrogen. The mean bond length averages each kind of bond's median, and leaves out bonds to hydrogen. The formation energy is from the elements' crystals and molecules, whose runs had their own cutoff and k-meshes, with no correction. The electrons' responses are plain r²SCAN's. The spectrum is of independent electrons on a finer mesh, with the empty bands raised by HSE06's shift. The index is at 633 nm, from ε∞ in a finite field, with that spectrum's dispersion. A defect's absorption can pull a cell's index below √ε∞.", "check_against_measurements": {"summary": "Against measurements on deposited films, at their measured densities, this method's mean error, and its root-mean-square error in a change, were: Young's modulus 15% high and 31% (9 cases, and 4 with no value); index 31% high and 76% (10 cases, and 7 with no value); dielectric constant κ 4% low and 23% (13 cases, and 1 with no value). Over amorphous materials of all sorts, they were 1% high and 2% for 50 bond lengths, and 1% high and 13% for 53 coordination numbers. The index did no better than predicting no change. No formation energy or thermal conductivity was compared.", "properties": {"Young's modulus": {"bar": "missed, with an error in a change of 31%, against a bar of 22% and 143% for predicting no change", "least_change_taken_as_resolved": "37%"}, "dielectric constant κ": {"bar": "missed, with an error in a change of 23%, against a bar of 15% and 40% for predicting no change", "least_change_taken_as_resolved": "27%"}, "mean bond length": {"bar": "missed, with an error in a change of 2.7% among films, against a bar of 2% and 22% for predicting no change", "least_change_taken_as_resolved": "4%"}, "mean coordination number": {"bar": "missed, with an error in a change of 13% (15% among films), against a bar of 10% and 69% for predicting no change", "least_change_taken_as_resolved": "17%"}}, "failed": {"refractive index": "an error in a change of 76%, against a bar of 3.5% and 18% for predicting no change"}}, "atoms_in_the_cell": {"B": 54, "Si": 48}, "density_g_per_cm3": 2.179, "youngs_modulus_gpa": 134.088, "mean_coordination": 4.902, "mean_bond_length_angstrom": 2.031, "formation_energy_ev_per_atom": 0.33, "pressure_gpa": -5.015, "bulk_modulus_gpa": 77.25, "shear_modulus_gpa": 55.376, "hse06_gap_between_levels_at_gamma_ev": 0.24, "failures": ["It gave no response to a field. Its gap in r²SCAN is under 0.25 eV, which is too narrow for a finite field."], "structure_from_the_learned_potential": {"cubic_cell_side_angstrom": 11.376, "positions_angstrom": {"B": [[9.877, 1.799, 5.774], [8.361, 0.803, 5.905], [3.024, 10.419, 0.775], [5.242, 9.259, 4.613], [2.944, 6.828, 10.783], [5.154, 3.086, 11.241], [4.53, 9.534, 0.474], [3.997, 9.988, 5.728], [10.038, 10.979, 3.854], [10.216, 2.057, 1.204], [4.778, 9.588, 2.955], [10.93, 1.036, 4.498], [3.293, 6.224, 8.009], [4.387, 5.13, 4.982], [8.499, 0.149, 3.112], [3.876, 4.68, 8.613], [9.685, 5.506, 1.192], [2.534, 2.896, 4.075], [5.57, 3.859, 4.93], [9.286, 2.887, 2.459], [8.344, 2.33, 5.091], [4.419, 7.971, 3.678], [2.647, 7.925, 4.203], [4.601, 11.266, 0.658], [5.695, 10.165, 1.583], [8.434, 10.775, 4.738], [11.105, 6.399, 1.837], [8.343, 1.963, 3.365], [3.661, 3.96, 0.732], [5.647, 0.825, 4.001], [4.885, 0.015, 2.545], [9.918, 11.37, 5.586], [9.962, 1.198, 2.873], [3.353, 0.466, 1.743], [3.197, 10.616, 2.987], [3.955, 8.267, 5.344], [4.779, 5.251, 1.582], [9.946, 2.524, 4.154], [1.254, 4.308, 3.42], [2.7, 10.845, 4.672], [3.803, 3.526, 5.395], [7.401, 0.851, 4.351], [1.852, 9.495, 3.773], [10.138, 3.891, 1.537], [2.416, 9.23, 5.39], [11.239, 5.052, 0.722], [5.051, 3.488, 1.498], [3.196, 7.457, 9.263], [9.697, 1.501, 11.016], [1.169, 5.402, 1.966], [4.51, 10.844, 4.28], [10.787, 3.89, 3.33], [0.052, 5.586, 3.496], [2.755, 4.542, 4.519]], "Si": [[5.898, 6.098, 0.058], [1.584, 1.214, 4.928], [9.156, 2.233, 9.115], [7.679, 0.797, 7.795], [1.043, 8.698, 6.811], [10.748, 2.748, 7.406], [7.304, 3.804, 5.96], [4.519, 10.298, 7.652], [5.572, 4.404, 9.759], [6.844, 7.342, 6.744], [7.683, 7.094, 3.388], [10.847, 5.128, 7.847], [1.292, 7.786, 10.199], [7.649, 10.535, 1.575], [10.138, 7.135, 3.622], [2.953, 6.094, 1.235], [8.32, 9.979, 8.352], [5.053, 1.952, 5.612], [3.542, 3.007, 7.503], [5.463, 1.204, 10.679], [1.515, 1.751, 7.262], [5.266, 1.106, 8.175], [0.695, 3.252, 1.654], [8.013, 6.597, 1.014], [9.035, 10.281, 10.493], [1.197, 9.826, 0.105], [2.491, 9.379, 8.584], [5.673, 2.715, 3.233], [7.248, 8.959, 4.89], [4.881, 8.046, 10.504], [8.462, 5.598, 7.208], [3.076, 8.623, 2.21], [11.09, 0.01, 10.491], [1.604, 6.226, 4.698], [8.93, 8.705, 0.797], [11.13, 8.385, 1.422], [5.213, 6.113, 3.375], [11.217, 9.388, 3.495], [3.086, 2.439, 2.107], [0.385, 5.478, 10.14], [1.392, 6.341, 7.046], [7.755, 0.787, 11.248], [2.792, 4.785, 10.318], [0.809, 11.166, 8.422], [10.476, 10.119, 7.081], [6.203, 8.814, 8.488], [7.501, 3.865, 8.459], [4.526, 6.606, 6.375]]}}, "structure_relaxed_by_dft": {"cubic_cell_side_angstrom": 11.376, "positions_angstrom": {"B": [[9.865, 1.835, 5.796], [8.348, 0.82, 5.941], [3.028, 10.351, 0.788], [5.251, 9.222, 4.59], [2.51, 6.577, 10.741], [5.236, 3.057, 11.239], [4.602, 9.522, 0.395], [4.012, 9.971, 5.702], [10.026, 11.027, 3.854], [10.261, 2.039, 1.245], [4.77, 9.495, 2.905], [10.91, 1.088, 4.487], [3.34, 6.196, 7.998], [4.309, 5.14, 4.977], [8.481, 0.188, 3.149], [3.916, 4.624, 8.591], [9.671, 5.556, 1.158], [2.843, 2.657, 4.212], [5.558, 3.862, 4.928], [9.374, 2.954, 2.567], [8.311, 2.358, 5.137], [4.427, 7.924, 3.668], [2.646, 7.872, 4.218], [4.581, 11.244, 0.671], [5.687, 10.11, 1.584], [8.452, 10.798, 4.759], [11.076, 6.451, 1.823], [8.203, 2.062, 3.384], [3.675, 3.947, 0.821], [5.708, 0.753, 3.888], [4.905, 11.36, 2.492], [9.936, 0.028, 5.6], [9.935, 1.233, 2.87], [3.33, 0.432, 1.751], [3.153, 10.582, 2.963], [3.974, 8.24, 5.34], [4.712, 5.318, 1.54], [9.897, 2.586, 4.21], [1.111, 4.444, 3.5], [2.679, 10.785, 4.666], [3.807, 3.594, 5.48], [7.396, 0.831, 4.4], [1.828, 9.438, 3.779], [10.147, 3.893, 1.507], [2.424, 9.18, 5.406], [11.258, 5.067, 0.737], [5.123, 3.517, 1.486], [3.347, 7.25, 9.398], [9.595, 1.5, 11.018], [1.122, 5.438, 2.025], [4.495, 10.781, 4.196], [10.739, 3.947, 3.377], [11.335, 5.679, 3.514], [2.692, 4.39, 4.392]], "Si": [[5.883, 6.151, 0.048], [1.588, 1.166, 4.934], [9.111, 2.222, 9.076], [7.644, 0.776, 7.81], [1.08, 8.66, 6.869], [10.759, 2.769, 7.427], [7.285, 3.829, 6.023], [4.563, 10.271, 7.629], [5.639, 4.43, 9.793], [6.865, 7.356, 6.725], [7.652, 7.094, 3.383], [10.882, 5.154, 7.829], [1.274, 7.945, 10.096], [7.612, 10.55, 1.676], [10.072, 7.197, 3.686], [2.857, 6.196, 1.3], [8.402, 10.005, 8.306], [4.712, 1.976, 5.019], [3.672, 2.896, 7.504], [5.412, 1.152, 10.666], [1.545, 1.775, 7.261], [5.26, 1.051, 8.262], [0.71, 3.256, 1.792], [7.992, 6.665, 0.979], [9.019, 10.393, 10.46], [1.163, 9.878, 0.143], [2.536, 9.462, 8.644], [6.047, 2.715, 3.1], [7.259, 8.962, 4.887], [4.989, 8.076, 10.384], [8.505, 5.651, 7.145], [3.043, 8.54, 2.214], [11.109, 0.105, 10.49], [1.615, 6.165, 4.706], [8.894, 8.811, 0.771], [11.071, 8.416, 1.392], [5.205, 6.047, 3.374], [11.176, 9.399, 3.496], [3.074, 2.4, 2.147], [0.42, 5.584, 10.168], [1.461, 6.29, 7.045], [7.683, 0.747, 11.315], [2.953, 4.655, 10.351], [0.862, 11.242, 8.454], [10.562, 10.155, 7.09], [6.298, 8.838, 8.471], [7.498, 3.927, 8.436], [4.531, 6.601, 6.382]]}}, "run_times": ["melt and quenches on learned NEPs in LAMMPS, and an anneal on PET-MAD-S 1.6, 6 runs (98 to 102 atoms): 4,046 to 7,311 s each on 4 vCPUs (AMD EPYC).", "r²SCAN+rVV10 relaxation in VASP, 6 runs (98 to 102 atoms): 341 to 1,314 s each on 16 vCPUs (AMD EPYC, Intel Xeon).", "r²SCAN response to a field in VASP, 2 runs (98 atoms): 1,388 to 1,403 s each on 16 vCPUs (AMD EPYC).", "r²SCAN+rVV10 force constants in VASP, with no result: 301 s on 16 vCPUs (AMD EPYC).", "r²SCAN+rVV10 elastic constants in VASP, 6 runs (98 to 102 atoms): 463 to 1,203 s each on 16 vCPUs (AMD EPYC, Intel Xeon).", "HSE06 levels in VASP, 4 runs (98 to 102 atoms): 49 to 94 s each on 16 vCPUs (AMD EPYC, Intel Xeon).", "r²SCAN optical spectrum in VASP, 4 runs (98 to 102 atoms): 179 to 328 s each on 16 vCPUs (AMD EPYC, Intel Xeon).", "r²SCAN response to a field in VASP, with no result, 2 runs: 35 to 60 s each on 16 vCPUs (AMD EPYC, Intel Xeon).", "r²SCAN+rVV10 force constants in VASP (98 atoms): 516 s on 16 vCPUs (AMD EPYC)."]}